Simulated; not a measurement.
{"formula": "ZnS", "space_group": "P6_3mc", "property": "point defect", "of": {"defect": "N on S's site", "site": ["S", "2b", "1/3", "2/3", 0.2916]}, "method": {"name": "r²SCAN supercell at one k-point, searched from several starting structures in PBEsol, corrected for its size, and set against HSE06's band edges, with the energies of the states that are stable or nearly so from a larger supercell of 192 atoms", "program": "VASP 6.6.1, with our DFT code for the band edges and the permittivity, and pydefect 0.10.1 for the correction", "known_error": "Twenty-four acceptors' levels were 0.26 eV from measured ones on average, and mostly too deep; formation energies were 0.5 eV off for Schottky and Frenkel pairs, nearly all in halides, and a like calculation of neutral oxygen vacancies was 0.8 eV off; those tests had no larger supercell, with which 21 acceptors' error fell from 0.22 to 0.16 eV."}, "notes": ["Only the nearest neighbours are listed, so longer bonds may be left out. An element's sites are numbered in the order in which the structure lists them. HSE06 often makes so wide a gap too narrow, by a few tenths of an eV or, in the widest, by over 2 eV, so levels may lie further from one edge or both than is given, and one just inside the true gap may be missed. The edges' error also passes into the formation energies of charged states, and of those with a shallow or localised carrier.", "The remaining notes are on the crystal's structure and ground state.", "The gap in r²SCAN is typically 20 to 30% too narrow, by our tests."], "caution": "Some of these results are doubtful; see the notes after them.", "structure": {"cell": {"a": 3.81, "c": 18.689}, "sites": [["Zn", "2a", 0, 0, 0], ["Zn", "2b", "1/3", "2/3", 0.1668], ["Zn", "2b", "1/3", "2/3", 0.8332], ["S", "2a", 0, 0, 0.1251], ["S", "2b", "1/3", "2/3", 0.2916], ["S", "2b", "1/3", "2/3", 0.9581]], "relaxed_in": "r²SCAN", "starting_structure": "a calculated one from the Materials Project"}, "values": {"host_band_gap_eV": 3.39, "stable_charges": [0, -1], "further_charges_may_be_stable": true, "transition_levels": [{"charges": "0/-1", "above_valence_band_eV": null, "below_conduction_band_eV": null}], "formation_energy_with_fermi_level_at_valence_band_top_eV": {"0": null, "-1": 3.16}, "formation_energy_with_fermi_level_in_mid_gap_eV": 1.46, "growth_for_these_energies": {"favours_the_defect": "most", "chemical_potentials_from_elements_at_0_K_eV": {"N": -1.03, "S": -1.96}, "in_equilibrium_with": ["N₂ gas at 1000 K and 1 bar", "elemental Zn"]}}, "ground_state": {"method": "r²SCAN", "program": "our DFT code", "energy_above_hull_meV_per_atom": 0, "magnetic_order": "none"}, "notes_on_the_results": {"notes": ["Charges from +3 to −1 were calculated, in a supercell of 84 atoms whose images lie 10.1 Å apart. There, at one mean-value k-point, away from Γ, VASP relaxed 58 defect structures with PBEsol, and then, with r²SCAN, the best at each charge that the defect held. A relaxation stops, often at its first step in the second functional, once it is predicted to gain under 4 meV more in the first or 8 meV in the second, and that gain is counted. One that runs out of steps may have up to 50 meV left. The size correction (after Kumagai and Oba) uses a static permittivity of 8.4 to 8.6 by axis. Each of three sites of S had its own search through the charges. The numbers here are for the site S2, on which the defect costs least in PBEsol at a charge of −1.", "Aligned by the mean electrostatic potential, HSE06's valence-band top lies 0.46 eV below r²SCAN's, and its conduction-band bottom 0.19 eV above r²SCAN's, whose gap is 2.74 eV with the supercell's settings. Unless it is said below, a deep level stays put while those edges move, so its depth changes by that edge's shift.", "With r²SCAN, VASP also relaxed the states that are stable or nearly so in a larger supercell, of 192 atoms whose images lie 15.2 Å apart, and corrected them likewise. That changed their energies by +0.21 eV at +2, +0.11 eV at +1 and −0.03 eV at −1. The results include those changes, while the structures and any other state's energy are the first cell's. Counting from the valence-band top, the first cell alone gave (+1/−1) unsettled at 0.20 eV.", "The level (0/−1) isn't settled: at a charge of 0, the search for a trapped hole found only one that has at most a quarter of its orbital on any one atom, and whose depth this method can't give. Such a carrier can still be a small polaron that one atom shares with its neighbours. By r²SCAN or r²SCAN+rVV10, with the self-interaction taken out, most that we examined had over two thirds of their orbital on seven atoms. Whatever that state's energy, the charges +1 and −1 cross 0.13 eV above the valence-band top and 3.26 eV below the conduction-band bottom, so the acceptor level is at least that deep.", "At a charge of −1, it has 4 Zn at 1.95 Å, where S had 4 Zn at 2.33 Å. At a charge of +1, it has 1 S at 1.82 Å and 3 Zn at 2.01 to 2.05 Å, where S had 4 Zn at 2.33 Å (of which 1 Zn is now 4.01 Å away), and lies 1.1 Å off the site, and one S atom has moved 1.0 Å towards the defect's site.", "The levels on the other sites are only for information, and are from r²SCAN's energies in the first supercell, counted from HSE06's valence-band top. On S3 it costs as much in mid-gap, and has (+1/−1) unsettled at 0.20 eV. On S1 it costs 0.02 eV more in mid-gap, and has (+1/−1) unsettled at 0.17 eV. So a lower state on another site may have been missed.", "These further numbers aren't settled. A state at a charge of 0 isn't counted, since a carrier might trap itself more deeply. If it is counted, then by r²SCAN's own states, at +2, +1, 0 and −1, (0/−1) lies 0.57 eV above the valence-band top. At a charge of 0 the search for a trapped hole found one that is bound by 0.51 eV, but only 21% of it lies on its leading atom. The distortion that traps the hole costs 0.21 eV, so that its light would peak at 2.68 eV.", "Whether a charge more positive than 0 is stable isn't known, since that turns on an energy that this method can't give.", "These numbers aren't settled, and are only for information. With the Fermi level at the valence-band top, the formation energy came out at 3.29 eV at a charge of +2, 2.89 eV at +1 and 3.01 eV or less at 0. A bound isn't a run's energy, but that of the next charge with a weakly bound carrier added.", "N₂ is taken as no richer than at 1000 K and 1 bar, and all else is at 0 K. With the Fermi level less than 0.23 eV below the conduction-band bottom its energy is below zero, so it would form until it had pushed the Fermi level back.", "Another form of this crystal is 1 meV per atom lower, so this one may be unstable to a distortion that this supercell can't hold."]}, "run_times": {"this_property": ["Our DFT code, r²SCAN single point (12 atoms, 72 k-points): 22 s on 4 vCPUs (Intel Xeon).", "Our DFT code, HSE06 single point (12 atoms, 72 k-points): 31 s on 16 vCPUs (AMD EPYC).", "Our DFT code, r²SCAN single point with band energies (12 atoms, 128 k-points, bands at 4 k-points): 31 s on 4 vCPUs (Intel Xeon).", "Our DFT code, r²SCAN DFPT Γ-point phonons, permittivity and Born charges with their ground state (12 atoms, 98 k-points, further k-points of its own for the field's response): 44 s on 16 vCPUs (AMD EPYC).", "pydefect, finite-size charge corrections, 76 runs: 2 to 4 s each on 4 vCPUs, summing to 3.1 min.", "Its runs, timed or not, include those on the perfect crystal, and any on an element, but not those behind its hull of competing phases."]}}